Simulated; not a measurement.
{"formula": "Cu2Hg2SF6", "space_group": "Fd-3m", "property": "phonon spectrum", "method": {"name": "harmonic phonons by finite displacements in r²SCAN", "program": "Our DFT code for the forces and phonopy 4.13 for the interpolation, with our own scripts for the force constants and sums", "known_error": "In our tests of r²SCAN, 11 of 136 crystals with a measured structure had an imaginary mode, and in 7 crystals whose lowest mode was at 20i to 73i cm⁻¹, VASP's lay within 9 cm⁻¹ of it."}, "notes": ["The force constants are from frozen waves at 3 distinct wavevectors, on a superlattice that is at least 15 Å across.", "The electrons are smeared by 0.15 eV, which weakens any anomaly that comes from the Fermi surface.", "The zone's boundary is listed only where a wave doubles the cell.", "The k-points can move a metal's low modes far: in our tests a denser mesh raised one by half in one metal, and made a large imaginary one real in another.", "The spectrum is that of this magnetic state, and weak moments that the real metal lacks could hide an instability.", "The dispersion's lines are in the reciprocal axes of the conventional cell, and run from Γ up to the wave that doubles the primitive cell. A point with * is interpolated, which is least sure for the lowest branches, and can make a real mode imaginary.", "A negative frequency is an imaginary one.", "The values leave out spin–orbit coupling.", "The remaining notes are on the crystal's structure and ground state.", "Without a U, r²SCAN can turn an insulating oxide or halide with moments into a metal.", "r²SCAN can give a metal moments that are too large, or that the real one lacks, and can choose the wrong order."], "caution": "Some of these results are doubtful; see the notes after them.", "values": {"has_imaginary_modes": true, "most_imaginary_frequency_cm-1": -592, "most_imaginary_at": "Γ", "highest_frequency_cm-1": 413, "optical_frequencies_at_gamma_cm-1": [-592, -592, -592, -28, -28, -28, 49, 49, 49, 52, 52, 70, 70, 70, 105, 105, 105, 123, 123, 123, 137, 137, 137, 141, 141, 145, 145, 170, 170, 170, 185, 185, 185, 187, 188, 188, 188, 195, 195, 195, 237, 257, 257, 260, 261, 261, 261, 262, 262, 262, 308, 360, 360, 360, 367, 367, 367, 390, 390, 390, 413, 413, 413], "frequencies_at_zone_boundary_cm-1": {"L": [-585, -333, -333, -155, -155, -80, -28, 6, 6, 29, 29, 41, 41, 50, 61, 61, 96, 96, 96, 100, 100, 100, 125, 129, 129, 131, 131, 138, 138, 155, 166, 172, 173, 173, 180, 192, 192, 202, 215, 215, 226, 227, 227, 232, 240, 240, 253, 254, 255, 255, 260, 260, 300, 307, 341, 341, 365, 365, 375, 375, 379, 388, 390, 391, 407, 407], "X": [-451, -451, -173, -173, -91, -91, -14, -14, 34, 34, 47, 47, 49, 49, 62, 62, 77, 77, 77, 77, 113, 113, 134, 134, 139, 139, 139, 139, 147, 147, 166, 166, 178, 178, 187, 187, 196, 196, 210, 210, 217, 217, 221, 221, 243, 243, 248, 248, 255, 255, 267, 267, 291, 291, 331, 331, 373, 373, 380, 380, 380, 380, 390, 390, 402, 402]}, "dispersion_cm-1": {"(ζ, 0, 0)": {"ζ = 0": [-592, -592, -592, -28, -28, -28, 0, 0, 0, 49, 49, 49, 52, 52, 70, 70, 70, 105, 105, 105, 123, 123, 123, 137, 137, 137, 141, 141, 145, 145, 170, 170, 170, 185, 185, 185, 187, 188, 188, 188, 195, 195, 195, 237, 257, 257, 260, 261, 261, 261, 262, 262, 262, 308, 360, 360, 360, 367, 367, 367, 390, 390, 390, 413, 413, 413], "ζ = 1/2*": [-530, -530, -470, -93, -93, -21, -21, -20, 34, 34, 46, 47, 48, 54, 54, 76, 82, 94, 94, 101, 107, 107, 124, 133, 136, 140, 144, 145, 145, 145, 168, 168, 172, 185, 190, 190, 199, 202, 202, 202, 207, 207, 207, 231, 250, 251, 254, 255, 255, 264, 268, 268, 291, 304, 360, 363, 365, 365, 370, 375, 375, 386, 386, 407, 408, 408], "ζ = 1": [-451, -451, -173, -173, -91, -91, -14, -14, 34, 34, 47, 47, 49, 49, 62, 62, 77, 77, 77, 77, 113, 113, 134, 134, 139, 139, 139, 139, 147, 147, 166, 166, 178, 178, 187, 187, 196, 196, 210, 210, 217, 217, 221, 221, 243, 243, 248, 248, 255, 255, 267, 267, 291, 291, 331, 331, 373, 373, 380, 380, 380, 380, 390, 390, 402, 402]}, "(ζ, ζ, 0)": {"ζ = 0": [-592, -592, -592, -28, -28, -28, 0, 0, 0, 49, 49, 49, 52, 52, 70, 70, 70, 105, 105, 105, 123, 123, 123, 137, 137, 137, 141, 141, 145, 145, 170, 170, 170, 185, 185, 185, 187, 188, 188, 188, 195, 195, 195, 237, 257, 257, 260, 261, 261, 261, 262, 262, 262, 308, 360, 360, 360, 367, 367, 367, 390, 390, 390, 413, 413, 413], "ζ = 1/2*": [-529, -462, -330, -195, -55, -34, -24, 11, 24, 26, 28, 44, 46, 50, 59, 68, 82, 96, 96, 99, 106, 115, 118, 124, 128, 135, 137, 138, 158, 160, 162, 164, 170, 178, 189, 192, 200, 202, 207, 208, 215, 216, 226, 230, 242, 242, 249, 250, 255, 258, 264, 272, 303, 307, 341, 354, 367, 369, 374, 376, 380, 381, 384, 399, 405, 407], "ζ = 1": [-451, -451, -173, -173, -91, -91, -14, -14, 34, 34, 47, 47, 49, 49, 62, 62, 77, 77, 77, 77, 113, 113, 134, 134, 139, 139, 139, 139, 147, 147, 166, 166, 178, 178, 187, 187, 196, 196, 210, 210, 217, 217, 221, 221, 243, 243, 248, 248, 255, 255, 267, 267, 291, 291, 331, 331, 373, 373, 380, 380, 380, 380, 390, 390, 402, 402]}, "(ζ, ζ, ζ)": {"ζ = 0": [-592, -592, -592, -28, -28, -28, 0, 0, 0, 49, 49, 49, 52, 52, 70, 70, 70, 105, 105, 105, 123, 123, 123, 137, 137, 137, 141, 141, 145, 145, 170, 170, 170, 185, 185, 185, 187, 188, 188, 188, 195, 195, 195, 237, 257, 257, 260, 261, 261, 261, 262, 262, 262, 308, 360, 360, 360, 367, 367, 367, 390, 390, 390, 413, 413, 413], "ζ = 1/4*": [-589, -499, -499, -46, -40, -40, -28, -19, -19, 33, 33, 45, 55, 55, 57, 57, 76, 95, 95, 109, 109, 122, 122, 129, 129, 138, 138, 144, 144, 154, 166, 169, 169, 176, 189, 189, 190, 197, 203, 203, 205, 208, 208, 232, 248, 248, 258, 259, 260, 260, 265, 265, 284, 307, 362, 362, 367, 367, 368, 374, 379, 379, 390, 407, 411, 411], "ζ = 1/2": [-585, -333, -333, -155, -155, -80, -28, 6, 6, 29, 29, 41, 41, 50, 61, 61, 96, 96, 96, 100, 100, 100, 125, 129, 129, 131, 131, 138, 138, 155, 166, 172, 173, 173, 180, 192, 192, 202, 215, 215, 226, 227, 227, 232, 240, 240, 253, 254, 255, 255, 260, 260, 300, 307, 341, 341, 365, 365, 375, 375, 379, 388, 390, 391, 407, 407]}}, "density_of_states": {"bin_width_cm-1": 25, "percent_of_modes": [2, 6, 5, 5, 5, 9, 6, 7, 8, 5, 8, 2, 2, 2, 5, 8, 4], "percent_imaginary": 11.7}, "mean_frequency_cm-1": null, "zero_point_energy_meV_per_atom": null, "vibrational_entropy_J_per_K_mol_atoms": null, "isochoric_heat_capacity_J_per_K_mol_atoms": null}, "structure": {"origin_choice": 2, "cell": {"a": 10.74}, "sites": [["Cu", "16c", 0, 0, 0], ["Hg", "16d", 0.5, 0.5, 0.5], ["S", "8b", 0.375, 0.375, 0.375], ["F", "48f", 0.3174, 0.125, 0.125]], "relaxed_in": "r²SCAN", "starting_structure": "a measured one from the Crystallography Open Database"}, "ground_state": {"method": "r²SCAN", "program": "our DFT code", "energy_above_hull_meV_per_atom": 7, "magnetic_order": "ferromagnetic", "kind_of_order_is_decided_in_this_method": false}, "notes_on_the_results": {"notes": ["The imaginary modes weren't calculated again with more k-points, although too few can make one where the bands are steep.", "There are imaginary modes at 3 of the 3 wavevectors that were calculated. The lowest calculated mode is 592i cm⁻¹ at Γ. It has 100% of its kinetic energy on F. F moves furthest. So in r²SCAN the crystal would distort at 0 K, but that functional can invent such a mode in a magnetic metal. In our test it gave a stable ferromagnet (hcp Co) a mode of about 250i cm⁻¹ in two codes, where PBEsol has a real one at 266 cm⁻¹. But 12% of the modes in its spectrum are imaginary, against 1% in that test.", "The sums over the modes don't count as values, since they need every mode to be real. With every imaginary mode, which is 11.7% of all, taken as a real one of the same size, the sums over the zone give a mean frequency of 206 cm⁻¹, a zero-point energy of 38.3 meV per atom, and at 298 K an entropy of 33.4 and a heat capacity of 22.5 J/(K·mol of atoms).", "It's calculated as a metal, without LO–TO splitting, so if the real crystal has a gap, the top of each band of modes may be too low.", "The forces are those of its calculated ferromagnetic order at 0 K.", "The remaining notes are on the crystal's structure and ground state.", "The magnetic order is undecided, since the lowest states are too close to rank with confidence.", "The Cu ions lie on a symmetry axis and, by a rough count from the net moment, may have their d level partly filled, and no run started from a Jahn–Teller distortion that alternates from ion to ion. So r²SCAN could have missed a gap that needs such a distortion, or an order of the orbitals or charges."]}, "run_times": {"this_property": ["Our DFT code, r²SCAN single point (22 atoms, 128 k-points, spin-polarised): 29 s on 4 vCPUs (AMD EPYC).", "Our DFT code, r²SCAN single point, 19 runs (spin-polarised): from 51 s (22 atoms, 128 k-points) to 3.5 min (44 atoms, 64 k-points) on 16 vCPUs (AMD EPYC), summing to 40 min.", "phonopy, phonon spectrum and thermal properties from given force constants (22 atoms): 2 s on 4 vCPUs (AMD EPYC).", "phonopy, phonon density of states from given force constants (22 atoms): 2 s on 4 vCPUs (AMD EPYC).", "phonopy, phonon dispersion from given force constants (22 atoms): 2 s on 4 vCPUs (AMD EPYC).", "Together these used 11 vCPU-hours."]}}